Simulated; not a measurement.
{"formula": "MgAgAu2", "space_group": "I-4m2", "property": "Mössbauer parameters", "of": {"nucleus": "197Au"}, "method": {"name": "r²SCAN", "program": "dft", "known_error": "Those of linear gold(I) were 11 to 38% too small, and those of square-planar gold(III) up to 1.9 mm/s off, most of all where the measured one is near zero."}, "notes": ["Spin–orbit coupling is left out, which can move the gradients at and beside Au. In our tests it moved some heavy elements' by next to nothing, and Bi's in Bi₂Se₃ by over half."], "caution": "Some of these results are doubtful; see the notes after them.", "values": {"sites": {"Au1": {"isomer_shift_mm_per_s": null, "quadrupole_splitting_mm_per_s": -1.28, "Vzz_1e21_V_per_m2": -12.1, "asymmetry": 0, "Vzz_axis": "along c"}, "Au2": {"isomer_shift_mm_per_s": null, "quadrupole_splitting_mm_per_s": null}}}, "structure": {"cell": {"a": 4.074, "c": 8.344}, "sites": [["Mg", "2a", 0, 0, 0], ["Ag", "2c", 0, 0.5, 0.25], ["Au", "2b", 0, 0, 0.5], ["Au", "2d", 0, 0.5, 0.75]], "relaxed_in": "r²SCAN", "starting_structure": "a calculated one from the Alexandria database"}, "ground_state": {"method": "r²SCAN", "program": "dft", "energy_above_hull_meV_per_atom": 7, "magnetic_order": "none"}, "notes_on_the_results": {"notes": ["The parameters are for atoms at rest. Velocities are for the γ ray of 77.3 keV. The splitting has the sign of eQVzz, for the ground level's tabulated quadrupole moment Q of +547 mb (Stone, IAEA, INDC(NDS)-0833, 2021). A site's number counts its element's sites in the structure's order.", "At Au1 the isomer shift comes out as +2.13 mm/s.", "At Au2 the isomer shift comes out as +1.95 mm/s.", "At Au2 the calculation gives a quadrupole splitting of 0.00 mm/s, from Vzz = +0.046 along c and η = 0 (a coarser mesh of k-points changes it by 0.01 mm/s), with Vzz in 10²¹ V/m². The mesh changes the quadrupole splitting by more than its size, so it isn't given as a value.", "By Löwdin's projections in the DFT code, Au1's d orbitals hold 9.81 electrons, and dxy + dx²−y² − (dxz + dyz)/2 − dz² is +0.01, with z along the axis of Vzz; Au2's d orbitals hold 9.80 electrons, and dxy + dx²−y² − (dxz + dyz)/2 − dz² is 0.00, with z along the axis of Vzz. These counts move charge from anions to cations, so they compare only between sites with like neighbours, and to about 0.03 electron. A positive imbalance makes Vzz more positive, but uneven p orbitals, which aren't counted, often outweigh it.", "The isomer shift is against a source in Pt, from the density at the nucleus by a straight line that is fitted to the measured shifts of 12 sites. It misses those by nearly a fifth of their range, so the shift isn't given as a value.", "The remaining notes are on the crystal's structure and ground state.", "Another structure of this formula, one from Alexandria in space group Pmmn, lies 6 meV per atom below the crystal."]}, "run_times": {"this_property": ["r²SCAN single point with electric field gradients (4 atoms, 16,000 k-points): 82 s on 4 vCPUs (Intel Xeon).", "r²SCAN single point with electric field gradients on a coarser k-mesh as a check (4 atoms, 5,488 k-points): 30 s on 4 vCPUs (Intel Xeon).", "r²SCAN single point (4 atoms, 3,200 k-points): 34 s on 4 vCPUs (Intel Xeon).", "Together these used 9.7 vCPU-minutes."]}}